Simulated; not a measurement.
{"formula": "C12H44Cl12In2N6O4", "space_group": "P-1", "property": "spin–orbit splittings at the band edges", "method": {"name": "r²SCAN with spin–orbit coupling", "program": "dft", "known_error": "In our tests on 11 semiconductors with no atom heavier than tellurium, r²SCAN's split-off energies were typically 5% under the measured ones (in Carrier and Wei, arXiv:cond-mat/0403409), while its gaps are usually too narrow, and its spin splittings have had only one test against measurement (Sakano et al., arXiv:1205.3005)."}, "notes": ["The bands, and so the gap, were made self-consistent with spin–orbit coupling, with no atom moved.", "The crystal has an inversion, which with time reversal keeps every level twofold, so no band's spins are split.", "Coordinates of k are in the reciprocal axes of the conventional cell.", "The remaining notes are on the crystal's structure and ground state.", "In a crystal of molecules, the gap in r²SCAN+rVV10 was typically 35 to 45% narrower than by G₀W₀ in our tests."], "values": {"r²SCAN_gap_without_the_coupling_eV": 4.6, "r²SCAN_gap_with_the_coupling_eV": 4.6, "valence_top_at": "zone-boundary point k = (0, 0.5, 0)", "conduction_bottom_at": "Γ", "valence_spin_splitting_meV": 0, "valence_spin_splitting_coefficient_α_eV_Å": 0, "conduction_spin_splitting_meV": 0, "conduction_spin_splitting_coefficient_α_eV_Å": 0}, "structure": {"cell": {"a": 7.752, "b": 9.954, "c": 11.714, "alpha": 91.83, "beta": 90.42, "gamma": 72.49}, "sites": [["N", "2i", 0.0505, 0.1998, 0.1835], ["N", "2i", 0.3108, 0.5208, 0.4869], ["N", "2i", 0.3145, 0.9368, 0.2343], ["H", "2i", -0.0201, 0.0875, 0.3145], ["H", "2i", 0.0043, 0.0227, 0.1065], ["H", "2i", 0.0854, 0.7444, 0.8288], ["H", "2i", 0.0442, 0.2367, 0.3618], ["H", "2i", 0.0891, 0.1259, 0.0129], ["H", "2i", 0.1276, 0.2674, 0.1705], ["H", "2i", 0.1855, 0.5802, 0.4592], ["H", "2i", 0.2347, 0.4518, 0.1396], ["H", "2i", 0.2353, 0.8718, 0.2481], ["H", "2i", 0.3343, 0.5561, 0.8588], ["H", "2i", 0.2832, 0.0138, 0.4049], ["H", "2i", 0.2949, 0.4312, 0.5225], ["H", "2i", 0.3067, 0.3414, 0.0433], ["H", "2i", 0.2868, 0.6249, 0.6475], ["H", "2i", 0.3214, 0.8961, 0.057], ["H", "2i", 0.3658, 0.114, 0.3089], ["H", "2i", 0.4301, 0.6723, 0.856], ["H", "2i", 0.3929, 0.0426, 0.1032], ["H", "2i", 0.3801, 0.4151, 0.3282], ["H", "2i", 0.3777, 0.7021, 0.5367], ["H", "2i", 0.4461, 0.876, 0.2464], ["H", "2i", 0.4341, 0.5757, 0.3445], ["In", "2i", 0.1356, 0.2517, 0.7316], ["C", "2i", 0.0755, 0.1468, 0.3022], ["C", "2i", 0.1018, 0.0811, 0.0973], ["C", "2i", 0.2675, 0.0566, 0.32], ["C", "2i", 0.2923, 0.9877, 0.1151], ["C", "2i", 0.3786, 0.6035, 0.5749], ["C", "2i", 0.4346, 0.4792, 0.3866], ["O", "2i", 0.3152, 0.6546, 0.8419], ["O", "2i", 0.2974, 0.3516, 0.1267], ["Cl", "2i", 0.0132, 0.5036, 0.6702], ["Cl", "2i", 0.0674, 0.8218, 0.4093], ["Cl", "2i", 0.114, 0.6959, 0.1223], ["Cl", "2i", 0.2787, 0.0048, 0.7966], ["Cl", "2i", 0.3575, 0.3281, 0.8646], ["Cl", "2i", 0.3751, 0.2098, 0.5759]], "relaxed_in": "r²SCAN+rVV10", "starting_structure": "a measured one from the Crystallography Open Database"}, "ground_state": {"method": "r²SCAN+rVV10", "program": "dft", "energy_above_hull_meV_per_atom": 84, "magnetic_order": "none"}, "notes_on_the_results": {"notes": ["Without the coupling, neither edge is a threefold level that lies clear of the other bands, so no split-off energy is given."]}, "run_times": {"this_property": ["r²SCAN single point, 2 runs (80 atoms): 6 s (12 k-points) and 55 s (60 k-points) on 16 vCPUs.", "r²SCAN single point with band energies, 2 runs (80 atoms, 12 k-points): 8 s (bands at 14 k-points) and 21 s (bands at 68 k-points) on 16 vCPUs (AMD EPYC).", "r²SCAN+SOC single point with band energies (80 atoms, 12 k-points, with a search for the band edges over many further k-points): 83 s on 16 vCPUs (Intel Xeon).", "Together these used 46 vCPU-minutes."]}}